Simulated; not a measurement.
{"formula": "Y5PdZn4", "space_group": "P4/mmm", "property": "plasma frequency and Fermi velocity", "method": {"name": "r²SCAN", "program": "The DFT code and BoltzTraP2 26.3.1", "known_error": "In our tests on 28 metals, its plasma frequencies missed the measured ones by 13% in the median and were mostly too high, most of all in the magnets Fe and FeSn, at 1.7 and 2.6 times the measured."}, "notes": ["BoltzTraP2 interpolated the bands from 1512 irreducible k-points. The sums over the Fermi surface are at 300 K, without spin–orbit coupling. The plasma frequency is Drude's, unscreened. All electrons are taken to have one mean free path λ, which isn't calculated. Correlations that make electrons heavier are left out."], "values": {"plasma_frequency_eV": 3.7, "rms_fermi_velocity_1e5_m_per_s": 3.87, "resistivity_times_mean_free_path_1e-16_ohm_m2": 15.1, "lowest_plasma_frequency_eV": 2.95, "highest_plasma_frequency_eV": 4.02, "resistivity_times_mean_free_path_along_best_axis_1e-16_ohm_m2": 13.2, "resistivity_times_mean_free_path_along_worst_axis_1e-16_ohm_m2": 20.9}, "structure": {"cell": {"a": 3.558, "c": 17.672}, "sites": [["Y", "1a", 0, 0, 0], ["Y", "2g", 0, 0, 0.2019], ["Y", "2g", 0, 0, 0.4035], ["Pd", "1d", 0.5, 0.5, 0.5], ["Zn", "2h", 0.5, 0.5, 0.1018], ["Zn", "2h", 0.5, 0.5, 0.3008]], "relaxed_in": "r²SCAN", "starting_structure": "a calculated one from the Alexandria database"}, "ground_state": {"method": "r²SCAN", "program": "dft", "energy_above_hull_meV_per_atom": 2, "magnetic_order": "none"}, "notes_on_the_results": {"notes": ["The plasma frequency is 4.02 eV in the ab plane and 2.95 along c, with a root mean square of 3.70. On their own k-mesh, these sums have 0.78 states per eV and atom at the Fermi level.", "The resistivity times λ is 13.2 × 10⁻¹⁶ Ω m² in the ab plane and 20.9 along c, with a harmonic mean of 15.1."]}, "run_times": {"this_property": ["r²SCAN single point with band energies (10 atoms, 256 k-points, bands at 45 k-points): 22 s on 4 vCPUs (AMD EPYC).", "r²SCAN single point with band energies, 8 runs (10 atoms, 256 k-points): from 10 s (bands at 108 k-points) to 34 s (bands at 1,512 k-points) on 16 vCPUs (AMD EPYC), summing to 2.4 min.", "BoltzTraP2, band interpolation and Boltzmann transport, 5 runs (10 atoms, 10 bands): from 6 s (45 irreducible k-points) to 28 s (1,512 irreducible k-points) on 4 vCPUs (AMD EPYC), summing to 57 s.", "Together these used 44 vCPU-minutes."]}}